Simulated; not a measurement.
{"formula": "LiAgPa2O6", "space_group": "R3", "property": "relaxed structure and formation energy", "method": {"name": "r²SCAN", "program": "dft", "known_error": "On compounds of Pa to Cm in our tests, with or without rVV10, it missed over 50 measured formation enthalpies by 0.07 to 0.08 eV per atom and 147 volumes by 2.2% on average. Its competing phases and elements may have used any of our builds. Put on one zero, their energies agreed within 0.13 meV per atom in nine of ten, but about one magnetic run in fifty ended in another state."}, "notes": ["DFT took every step of the relaxation. No distortion of lower symmetry was looked for, except any that an order of spins or orbitals brings, so the crystal may be unstable against one.", "The values with spin–orbit coupling rest on a further run, with no atom moved. All the others leave it out. With Pa to Cm we haven't tested the coupling's effect on the formation energy against measurement, and it can differ much between functionals and between programs.", "The hull is built from a list of measured and predicted phases of these elements, in the same method. Most of those were relaxed by a learned potential and then loosely by DFT, which in a few left the potential's cell as it was.", "In our tests the cohesive energies of 22 transition metals missed by 0.4 eV per atom on average, and a compound carries its elements' errors in proportion.", "In our tests the cohesive energies of Th to Cm missed by up to 1 eV per atom.", "A label such as Pa1 counts that element's sites, in the structure's order.", "The formation energy is relative to bcc Li, fcc Ag, tetragonal Pa and O₂ molecules.", "Our list of phases has no other structure of this formula, so none was compared.", "Few compounds of Pa have been made, so a missing competing phase is likelier than usual.", "Protactinium has no stable isotope, so this crystal is radioactive.", "Where empty 5f levels set the gap, that in r²SCAN can be far narrower than a hybrid functional's, and we haven't tested it against measurement.", "With spin–orbit coupling a gap in r²SCAN is usually too narrow, so it needn't be nearer the real one than the gap without."], "values": {"formation_energy_eV_per_atom": -3.035, "energy_above_hull_meV_per_atom": 59, "cohesive_energy_eV_per_atom": 6.46, "band_gap_eV": 2.82, "gap_is_direct": false, "least_direct_gap_eV": 3.09, "density_g_per_cm3": 7.97, "volume_Å3_per_atom": 14.03, "magnetic_order": "none", "formation_energy_with_spin_orbit_eV_per_atom": -3.056, "band_gap_with_spin_orbit_eV": 2.64, "least_direct_gap_with_spin_orbit_eV": 2.83, "dimensions_of_bonding": 3, "is_polar": true, "nearest_neighbours_Å": {"Li–O": 2.07, "Pa–O": 2.18, "Ag–O": 2.25}, "neighbours": {"Li": "6 O (3 at 2.07 and 3 at 2.56 Å) [LiO₆ octahedron, uneven bonds, angles 69 to 114°]", "Ag": "3 O at 2.25 Å [AgO₃ trigonal plane]", "Pa1": "6 O at 2.19 Å [PaO₆ octahedron, angles 83 to 96°]", "Pa2": "6 O (3 at 2.18 and 3 at 2.19 Å) [PaO₆ octahedron, angles 84 to 93°]", "O1": "1 Li at 2.07 Å and 2 Pa at 2.19 Å", "O2": "2 Pa at 2.18 and 2.19 Å, 1 Ag at 2.25 Å and 1 Li at 2.56 Å"}, "shortest_distances_of_other_pairs_Å": {"Li–Pa": 3.34, "Ag–Pa": 3.5, "Li–Ag": 3.87}, "lowest_mixture_of_other_formulas": [{"formula": "LiPa3O8", "space_group": "Pm-3m", "share_of_atoms": 0.6, "formation_energy_eV_per_atom": -3.697, "structure_is_from": "Alexandria"}, {"formula": "LiPaO3", "space_group": "Cmcm", "share_of_atoms": 0.25, "formation_energy_eV_per_atom": -3.414, "structure_is_from": "our own calculations"}, {"formula": "Ag2O", "space_group": "Pn-3m", "share_of_atoms": 0.15, "formation_energy_eV_per_atom": -0.148, "structure_is_from": "the Materials Project"}], "energy_above_that_mixture_meV_per_atom": 59}, "structure": {"cell": {"a": 5.649, "c": 15.224}, "sites": [["Li", "3a", 0, 0, 0], ["Ag", "3a", 0, 0, 0.4703], ["Pa", "3a", 0, 0, 0.2207], ["Pa", "3a", 0, 0, 0.7134], ["O", "9b", 0.0217, 0.3343, 0.2998], ["O", "9b", 0.0711, 0.7244, 0.7946]], "relaxed_in": "r²SCAN", "before_relaxation": {"source": "a calculated one from the Alexandria database", "space_group": "R3", "cell": {"a": 5.694, "c": 15.333}, "sites": [["Li", "3a", 0, 0, 0], ["Ag", "3a", 0, 0, 0.4668], ["Pa", "3a", 0, 0, 0.2173], ["Pa", "3a", 0, 0, 0.7099], ["O", "9b", 0.0256, 0.334, 0.2965], ["O", "9b", 0.0737, 0.7263, 0.7908]]}}, "notes_on_the_results": {"notes": ["Through its 6 O, Li shares a face with 1 Pa, edges with 3 Pa, and corners with 3 Ag and 3 Pa. Through its 3 O, Ag shares corners with 3 Li and 6 Pa. Through its 6 O, Pa1 shares a face with 1 Li, and corners with 3 Li, 3 Ag and 6 Pa (Pa–O–Pa 136 to 149°). Through its 6 O, Pa2 shares edges with 3 Li, and corners with 3 Ag and 6 Pa (Pa–O–Pa 136 to 149°).", "No moments survive from a start with parallel spins.", "The band gap is indirect, from the zone-boundary point k = (0, 0.5, 1) to Γ. The least direct gap lies at a point near k = (0.03, 0.44, 0.4). Here k is in the reciprocal axes of the conventional cell."]}, "run_times": {"relaxation_and_ground_state": ["The learned potential PET-MAD, first guess at the structure, which DFT may not use (10 atoms): 16 s on 4 vCPUs (Intel Xeon).", "r²SCAN single point, 5 runs (10 atoms): from 7 s (50 k-points) to 22 s (320 k-points) on 4 vCPUs (Intel Xeon), summing to 72 s.", "r²SCAN relaxation, 3 runs (10 atoms): from 8 s (4×4×4 k-mesh, 2 steps) to 19 s (4×4×4 k-mesh, 8 steps) on 4 vCPUs (Intel Xeon), summing to 40 s.", "r²SCAN single point with band energies, 2 runs (10 atoms, 4×4×4 k-mesh): 14 s (bands at 33 k-points) and 17 s (bands at 88 k-points) on 4 vCPUs (Intel Xeon).", "r²SCAN+SOC single point with band energies (10 atoms, 50 k-points, bands at 11 k-points): 17 s on 4 vCPUs (Intel Xeon).", "r²SCAN+SOC single point with band energies (10 atoms, 50 k-points, with a search for the band edges over many further k-points): 8 s on 16 vCPUs (Intel Xeon).", "Together these used 14 vCPU-minutes."]}}